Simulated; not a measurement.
{"formula": "Ag2AuZn2", "space_group": "Immm", "property": "Bader charges", "method": {"name": "r²SCAN, with Bader's analysis of the density", "program": "our DFT code", "known_error": "In our tests on over 100 crystals, our DFT code's and VASP's mean charges of an element differed by 0.01 e in the median, and by about 0.3 e at most, in perchlorates, where our DFT code's match a calculation with all the electrons."}, "notes": ["A Bader charge is not an oxidation state: in a salt it's usually smaller, and in an alloy it also counts how the atoms share the space.", "Our own script averages the atoms' charges, and gives any maximum of the density on a bond between two like atoms of a non-metal or metalloid to those atoms.", "Electrons between the atoms, as in an electride, count as an atom's unless the density has a maximum there.", "The values leave out spin–orbit coupling."], "values": {"mean_charges_e": {"Ag": -0.05, "Au": -0.61, "Zn": 0.35}, "mean_basin_volumes_Å3": {"Ag": 18.0, "Au": 21.5, "Zn": 12.8}}, "structure": {"cell": {"a": 4.007, "b": 5.827, "c": 7.12}, "sites": [["Ag", "4i", 0, 0, 0.3001], ["Au", "2b", 0, 0.5, 0.5], ["Zn", "4g", 0, 0.2859, 0]], "relaxed_in": "r²SCAN", "starting_structure": "a calculated one from the Alexandria database"}, "ground_state": {"method": "r²SCAN", "program": "our DFT code", "energy_above_hull_meV_per_atom": 80, "magnetic_order": "none"}, "notes_on_the_results": {"notes": ["The remaining notes are on the crystal's structure and ground state.", "Another structure of this formula, one from Alexandria in space group C2/m, lies 47 meV per atom below the crystal."]}, "run_times": {"this_property": ["Our DFT code, r²SCAN single point with Bader charges (5 atoms, 1,215 k-points): 34 s on 4 vCPUs (Intel Xeon)."]}}